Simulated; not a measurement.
{"formula": "MgHgBr4", "space_group": "R-3m", "property": "band gap", "method": {"name": "HSE06, without phonons or spin–orbit coupling, but for the values that name the coupling", "program": "dft", "known_error": "In our tests on 150 semiconductors to which it gave 1 to 4 eV, HSE06 missed the measured gap by 0.3 eV on average, and was up to about 1 eV too narrow in ionic ones."}, "notes": ["The change that spin–orbit coupling makes to the gap is from HSE06 made self-consistent with it.", "In our tests on 16 gaps under 4 eV, HSE06 with the coupling was 0.2 eV narrower than measured on average, and it can be 1 eV narrower in an ionic crystal.", "Coordinates of k are in the reciprocal axes of the conventional cell."], "structure": {"cell": {"a": 3.924, "c": 37.882}, "sites": [["Mg", "3a", 0, 0, 0], ["Hg", "3b", 0, 0, 0.5], ["Br", "6c", 0, 0, 0.123], ["Br", "6c", 0, 0, 0.2947]], "relaxed_in": "r²SCAN+rVV10", "starting_structure": "a calculated one, made by putting other elements into a structure from the Materials Project or the Crystallography Open Database and relaxing it with the learned potential PET-OMat"}, "values": {"band_gap_eV": 3.24, "gap_type": "direct", "valence_top_at": "Γ", "conduction_bottom_at": "Γ", "least_direct_gap_eV": 3.24, "band_gap_with_spin_orbit_eV": 3.09, "least_direct_gap_with_spin_orbit_eV": 3.09}, "ground_state": {"method": "r²SCAN+rVV10", "program": "dft", "energy_above_hull_meV_per_atom": 18, "band_gap_eV": 2.58, "band_gap_with_spin_orbit_eV": 2.45, "magnetic_order": "none"}, "notes_on_the_results": {"notes": ["The valence bands are as high at the zone-boundary point k = (0, 0, 1.5), to within 0.01 eV."]}, "run_times": {"this_property": ["HSE06 single point with band energies, 2 runs (6 atoms): 6 s (25 k-points, bands at 1 k-point) and 12 s (64 k-points, bands at 2 k-points) on 16 vCPUs (AMD EPYC).", "HSE06+SOC single point with band energies (6 atoms, 25 k-points, bands at 1 k-point): 31 s on 16 vCPUs (Intel Xeon).", "Together these used 13 vCPU-minutes."]}}